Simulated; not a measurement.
{"title": "H* + H* → H₂(g), at neighbouring atoms of two dimers in one row (Ge–H and Sn–H) on H-covered Ge(001)-2×1", "sort": "recombinative desorption", "process": "epitaxy on Ge from the vapour, or its doping, pretreatment or contamination", "equation": "H* + H* → H₂(g)", "surface": "H-covered Ge(001)-2×1: rows of dimers, eight to a cell. Each dangling bond bears H. The site is neighbouring atoms of two dimers in one row (Ge and Sn), which each bear H. In the equation, * marks a group on the surface.", "series": [{"series": "recombinative desorption, as the site's atoms change (reaction: H* + H* → H₂(g); crystal: Ge; face: (001)-2×1; cover of the other sites: H; site: neighbouring atoms of two dimers in one row)", "what_changes": "the site's atoms", "here": "at neighbouring atoms of two dimers in one row (Ge–H and Sn–H)"}, {"series": "recombinative desorption, as the site changes (reaction: H* + H* → H₂(g); crystal: Ge; face: (001)-2×1; cover of the other sites: H; site's atoms: Ge and Sn)", "what_changes": "the site", "here": "at neighbouring atoms of two dimers in one row (Ge–H and Sn–H)"}, {"series": "recombinative desorption, as the cover of the other sites changes (reaction: H* + H* → H₂(g); crystal: Ge; face: (001)-2×1; at neighbouring atoms of two dimers in one row (Ge–H and Sn–H))", "what_changes": "the cover of the other sites", "here": "H"}, {"series": "recombinative desorption, as the reaction changes (crystal: Ge; face: (001)-2×1; cover of the other sites: H; site: neighbouring atoms of two dimers in one row; site's atoms: Ge and Sn)", "what_changes": "the reaction", "here": "H* + H* → H₂(g), at neighbouring atoms of two dimers in one row (Ge–H and Sn–H)"}], "method": {"slab": "The slab has 7 atomic layers, and was built at the bulk's r²SCAN+rVV10 lattice constants. Its lowest two layers are held, as is the underside's ending of H. The top's reconstruction and cover were chosen, and weren't tested against others. For this record DFT relaxed all but the 64 held atoms of the slab's 160 (SnGe₁₁₁H₄₈), in a periodic cell of 16.00 by 16.00 Å at 90° (2.56 nm²) that is 25 Å high.", "dft": "Plane-wave PAW DFT in our DFT code, with a cutoff of 510 eV (around which the plane waves fade out), the single k-point (0.25, 0.25), Gaussian smearing of 0.02 eV and a dipole correction. Each gas is one molecule in a box, at the same cutoff. Structures were converged on r²SCAN+rVV10's own forces, to 0.03 eV/Å unless a doubt says otherwise, by our optimiser, in which a learned potential only chooses the next point. Each energy is then a single point with a search for lower electronic states, magnetic ones included. The values in HSE06-D3(BJ), rev-vdW-DF2 and RPBE are such single points on r²SCAN+rVV10's structures, and not those methods' own minima or saddles. RPBE has no dispersion term, so can put a state that dispersion binds, as it does a large adsorbed molecule, far too high.", "search": "Paths were searched with the potential PET-MAD (PET-MAD-S 1.6, learned from r²SCAN without spin), with D3(BJ) added. From 1 choice of reacting atoms it relaxed 95 poses with the bonds half made, tried to climb from 1 of them to saddles, and drove the bonds from 10 other starts, and found 11 paths, repeats included. One of the lowest paths was then tried in DFT. Each saddle has a negative curvature in DFT, and was followed down on both sides. A lower path, or another reaction altogether, may exist.", "clusters": "A value “on a cluster” is the slab's in HSE06-D3(BJ), plus the named method's less HSE06-D3(BJ)'s on H16Ge8Sn, which is cut from each structure around the reacting atoms, with H on its 12 cut bonds. A gas is its own cluster. Those runs are our DFT code's, all-electron and scalar-relativistic, with the functionals in x2c-TZVPPall with added diffuse functions, and with no counterpoise correction. Whatever the cluster leaves out, such as most of a molecule's binding by dispersion, stays the hybrid's. As a test of the cut, the change from r²SCAN+rVV10 to HSE06-D3(BJ) in the barrier differs by 0.03 eV between cluster and slab, or 2% of that value.", "zero_point_terms": "They are harmonic, from the vibrations of 11 atoms at and around the reacting bonds, with all the others held. Each is for r²SCAN+rVV10's own states, and needn't suit a method whose value is between others."}, "known_errors": ["This sort of step missed our check against measurements. Against 6 measured barriers to the desorption of H₂ from Si, Ge and diamond, and of HCl and HBr from Ge, with zero-point terms added and the lowest of our mechanisms for each, r²SCAN+rVV10 was off by 0.33 eV on average (15% of their mean size), and too high in 4. On the same structures the error was 0.34 eV (15%) in HSE06-D3(BJ), 0.43 eV (19%) in rev-vdW-DF2, 0.49 eV (21%) in RPBE. Of 8 differences over 0.3 eV between those cases, r²SCAN+rVV10 had the right sign in 8, and was off by 0.63 eV (39%) on average. Most of the references rest on desorption peaks with an assumed prefactor, and are uncertain by about 15%. The largest misses, on diamond, are each for one mechanism. ", "In 94 random steps of this kind, a second search with two to four times the tries found a path more than 0.1 eV lower, or one with no barrier, in 6, where barriers averaged 1.0 eV. Six slower ones hadn't ended, and neither search can find a mechanism that wasn't among its routes.", "On our structures, mostly of non-metals, VASP's single points repeated 133 of r²SCAN+rVV10's barriers to 0.008 eV on average (1% of their mean size), and 159 reaction energies to 0.012 eV (1%). A finer k-mesh moved such values by under 0.01 eV on average (under 1%), and by 0.17 eV at most.", "Energies are electronic ones, extrapolated to no smearing, with no zero-point, thermal or entropy terms and no spin–orbit coupling. They hold for this slab and coverage, and the slab's size wasn't varied for this case."], "reacting_bonds": {"site_and_mechanism": "the two groups join and leave", "bonds_to_form": ["H159–H160"], "bonds_to_break": ["Ge11–H159", "Sn15–H160"]}, "outcome": "One saddle was found on the path.", "values": [{"quantity": "barrier", "definition": "The energy of the saddle less that of the surface before the step.", "eV": {"r²SCAN+rVV10": 1.33, "HSE06-D3(BJ)": 1.47, "rev-vdW-DF2": 1.08, "RPBE": 1.15, "ωB97M-V on a cluster": 1.9}, "agreement": "The slab's 3 methods with dispersion span 0.39 eV, or 29% of r²SCAN+rVV10's value.", "zero_point_term_to_add_eV": {"r²SCAN+rVV10": -0.09}}, {"quantity": "reverse barrier", "definition": "The energy of the saddle less that of the path's end.", "eV": {"r²SCAN+rVV10": 0.18, "HSE06-D3(BJ)": 0.32, "rev-vdW-DF2": 0.38, "RPBE": 0.46, "ωB97M-V on a cluster": 0.59}, "agreement": "The slab's 3 methods with dispersion span 0.20 eV, or 111% of r²SCAN+rVV10's value.", "zero_point_term_to_add_eV": {"r²SCAN+rVV10": -0.04}}, {"quantity": "reaction energy", "definition": "The energy of the products apart less that of the surface before the step. It's negative where the step releases energy. The surface after is the lowest of 3 relaxed forms.", "eV": {"r²SCAN+rVV10": 1.22, "HSE06-D3(BJ)": 1.25, "rev-vdW-DF2": 0.77, "RPBE": 0.66, "ωB97M-V on a cluster": 1.39}, "agreement": "The slab's 3 methods with dispersion agree on the sign, and span 0.48 eV, or 39% of r²SCAN+rVV10's value. RPBE, without dispersion, has the same sign as r²SCAN+rVV10.", "zero_point_term_to_add_eV": {"r²SCAN+rVV10": -0.11}}, {"quantity": "reaction energy before anything leaves", "definition": "The energy of the path's end less that of the surface before the step.", "eV": {"r²SCAN+rVV10": 1.15, "HSE06-D3(BJ)": 1.15, "rev-vdW-DF2": 0.71, "RPBE": 0.69, "ωB97M-V on a cluster": 1.31}, "agreement": "The slab's 3 methods with dispersion agree on the sign, and span 0.44 eV, or 38% of r²SCAN+rVV10's value. RPBE, without dispersion, has the same sign as r²SCAN+rVV10.", "zero_point_term_to_add_eV": {"r²SCAN+rVV10": -0.06}}, {"quantity": "desorption energy of what leaves", "definition": "The energy of the products apart less that of the path's end. It includes the surface's relaxation afterwards, and no barrier to it was searched for.", "eV": {"r²SCAN+rVV10": 0.07, "HSE06-D3(BJ)": 0.1, "rev-vdW-DF2": 0.06, "RPBE": -0.02, "ωB97M-V on a cluster": 0.08}, "agreement": "The slab's 3 methods with dispersion agree on the sign, and span 0.04 eV.", "zero_point_term_to_add_eV": {"r²SCAN+rVV10": -0.06}}], "rate_constants": {"about": "log₁₀ of rates in s⁻¹ over one saddle at one site, by harmonic transition-state theory. Each takes its method's energies, and r²SCAN+rVV10's quantum vibrations of the atoms that the zero-point terms cover, with those under 50 cm⁻¹ raised to that. The spread is that of the methods with dispersion. It isn't the whole error, since tunnelling, other paths, anharmonic motion and the other atoms' entropy are left out. None is given where a barrier is too low for the theory, or from a molecule that the method binds by under 3kT. They haven't been checked against measurements, and aren't rates of growth or etching.", "tables": [{"of": "From the surface before the step over the saddle.", "rates": [{"celsius": 300, "log10_per_second": {"r²SCAN+rVV10": 2.1, "HSE06-D3(BJ)": 0.9, "rev-vdW-DF2": 4.3, "RPBE": 3.8, "ωB97M-V on a cluster": -2.8}, "spread_in_decades": 7.1}, {"celsius": 400, "log10_per_second": {"r²SCAN+rVV10": 3.8, "HSE06-D3(BJ)": 2.7, "rev-vdW-DF2": 5.7, "RPBE": 5.2, "ωB97M-V on a cluster": -0.5}, "spread_in_decades": 6.2}, {"celsius": 500, "log10_per_second": {"r²SCAN+rVV10": 5.0, "HSE06-D3(BJ)": 4.1, "rev-vdW-DF2": 6.6, "RPBE": 6.2, "ωB97M-V on a cluster": 1.3}, "spread_in_decades": 5.3}]}]}, "states": {"about": "All of these are r²SCAN+rVV10's, unless a key names another method. An atom's number is its place in the cell, and a bonded neighbour is any atom within about 1.3 times the sum of the covalent radii, which at a saddle can be a mere contact. Energies count from the surface before the step, with any arriving gas far away. An imaginary wavenumber is from DFT's curvature along a direction that the optimiser's model gave, so its size is a lower limit. Stiff vibrations are the harmonic ones above 1300 cm⁻¹, of the atoms around the reacting bonds alone. Bader's charges are left out where their basins were doubtful, and on a slab with covalent bonds between like atoms, where their signs can mislead. Löwdin's are on another scale, and are too positive by the electrons that their orbitals miss, as their mean shows. A slab's gap and edges are those of the whole thin slab at its k-points, surface states and underside included, so they aren't the material's own. Those points omit Γ, so they can overstate even the slab's gap, and serve only to compare states. Where a molecule has no bound empty level, its LUMO is a state of its box. The dipole is the whole cell's, and is positive where its positive end is on top.", "in_order": [{"state": "the surface before the step", "is": "a minimum", "energy_eV": 0.0, "lengths_Å": {"H159–H160": 4.06, "Ge11–H159": 1.54, "Sn15–H160": 1.72}, "stiff_vibrations_per_cm": [1851, 2047, 2051, 2055], "bonded_neighbours_Å": {"Ge11": "H159 1.54, Ge23 2.43, Ge27 2.43, Ge12 2.50", "Sn15": "H160 1.72, Ge31 2.61, Ge27 2.61, Ge16 2.67", "H159": "Ge11 1.54", "H160": "Sn15 1.72"}, "loewdin_charges_e": {"Ge11": 0.1, "Sn15": 0.34, "H159": -0.02, "H160": -0.07, "mean of all atoms": 0.03}, "gap_eV": {"r²SCAN+rVV10": 1.78, "HSE06-D3(BJ)": 2.17}, "band_edges_from_the_vacuum_eV": {"r²SCAN+rVV10": {"highest_filled": -5.12, "lowest_empty": -3.34}, "HSE06-D3(BJ)": {"highest_filled": -5.29, "lowest_empty": -3.12}}, "dipole_e_Å": 0.19}, {"state": "the path's start", "is": "a minimum", "energy_eV": 0.0, "lengths_Å": {"H159–H160": 4.05, "Ge11–H159": 1.54, "Sn15–H160": 1.72}}, {"state": "the saddle", "is": "a saddle", "energy_eV": 1.33, "lengths_Å": {"H159–H160": 1.01, "Ge11–H159": 1.82, "Sn15–H160": 2.03}, "angles_deg": {"Ge11–H159–H160": 136, "Sn15–H160–H159": 132}, "imaginary_wavenumber_per_cm": 618, "stiff_vibrations_per_cm": [2044, 2049], "bonded_neighbours_Å": {"Ge11": "H159 1.82, Ge27 2.42, Ge23 2.49, Ge12 2.51", "Sn15": "H160 2.03, Ge27 2.60, Ge31 2.69, Ge16 2.69", "H159": "Ge11 1.82", "H160": "Sn15 2.03"}, "loewdin_charges_e": {"Ge11": 0.05, "Sn15": 0.23, "H159": 0.01, "H160": -0.01, "mean of all atoms": 0.03}, "gap_eV": {"r²SCAN+rVV10": 1.32, "HSE06-D3(BJ)": 1.67}, "dipole_e_Å": 0.19}, {"state": "the path's end", "is": "a minimum", "energy_eV": 1.15, "lengths_Å": {"H159–H160": 0.75, "Ge11–H159": 2.94, "Sn15–H160": 3.47}, "stiff_vibrations_per_cm": [2021, 2049, 4332], "bonded_neighbours_Å": {"Ge11": "Ge27 2.40, Ge23 2.41, Ge12 2.51", "Sn15": "Ge31 2.71, Ge27 2.71, Ge16 2.77", "H159": "H160 0.75", "H160": "H159 0.75"}, "loewdin_charges_e": {"Ge11": 0.2, "Sn15": 0.07, "H159": 0.03, "H160": 0.05, "mean of all atoms": 0.03}, "gap_eV": {"r²SCAN+rVV10": 0.98, "HSE06-D3(BJ)": 1.33}, "dipole_e_Å": 0.17}, {"state": "the surface after the step", "is": "a minimum", "stiff_vibrations_per_cm": [2020, 2050], "bonded_neighbours_Å": {"Ge11": "Ge27 2.40, Ge23 2.41, Ge12 2.51", "Sn15": "Ge31 2.71, Ge27 2.72, Ge16 2.77"}, "loewdin_charges_e": {"Ge11": 0.2, "Sn15": 0.08, "mean of all atoms": 0.03}, "gap_eV": {"r²SCAN+rVV10": 0.89, "HSE06-D3(BJ)": 1.23}, "band_edges_from_the_vacuum_eV": {"r²SCAN+rVV10": {"highest_filled": -5.06, "lowest_empty": -4.18}, "HSE06-D3(BJ)": {"highest_filled": -5.2, "lowest_empty": -3.97}}, "dipole_e_Å": 0.15}, {"state": "the leaving gas", "is": "a molecule of H₂", "lengths_Å": {"H159–H160": 0.74}, "stiff_vibrations_per_cm": [4428], "bonded_neighbours_Å": {"H159": "H160 0.74", "H160": "H159 0.74"}, "loewdin_charges_e": {"H159": 0.04, "H160": 0.04, "mean of all atoms": 0.04}, "homo_lumo_gap_eV": {"r²SCAN+rVV10": 10.91, "HSE06-D3(BJ)": 11.49}}]}, "structures": {"about": "Positions in Å of the reacting groups and the atoms that hold them, with the vacuum along +z. The slab is periodic in its plane, so two bonded atoms may be printed a cell apart. The minima and saddles are r²SCAN+rVV10's.", "the path's start": "Ge11 8.75 7.96 15.33; Ge12 11.25 7.99 15.33; Sn15 8.73 12.00 15.54; Ge16 11.39 12.00 15.39; Ge23 8.12 5.98 14.06; Ge27 8.09 9.93 14.08; Ge31 8.09 14.07 14.08; H159 8.22 7.96 16.77; H160 8.12 12.00 17.15", "the saddle": "Ge11 8.75 8.13 15.32; Ge12 11.26 8.04 15.31; Sn15 8.71 11.82 15.58; Ge16 11.39 11.97 15.38; Ge23 8.09 6.03 14.16; Ge27 8.14 9.96 13.86; Ge31 8.07 14.02 14.18; H159 8.39 9.26 16.71; H160 8.38 10.26 16.85", "the path's end": "Ge11 8.85 8.05 14.89; Ge12 11.32 8.02 15.27; Sn15 8.59 12.03 16.02; Ge16 11.29 12.03 15.46; Ge23 8.08 5.93 14.04; Ge27 8.06 10.18 14.12; Ge31 8.12 13.93 14.15; H159 8.24 8.31 17.75; H160 8.16 9.06 17.78"}, "run_times": ["relaxations with the learned potential PET-MAD and D3(BJ) (160 atoms): 36 s on 8 vCPUs (AMD EPYC).", "search for the step's paths with the learned potential PET-MAD and D3(BJ) (160 atoms): 1,120 s on 16 vCPUs (AMD EPYC).", "r²SCAN+rVV10 relaxation in our DFT code, with the learned potential PET-MAD choosing the steps, 7 runs (158 to 160 atoms): 177 to 1,497 s each on 16 vCPUs (AMD EPYC, Intel Xeon).", "r²SCAN+rVV10 single point in our DFT code, with a search for lower electronic states, 9 runs (158 to 160 atoms): 195 to 1,395 s each on 16 vCPUs (AMD EPYC, Intel Xeon).", "r²SCAN+rVV10 search for saddles and their ends in our DFT code, with the learned potential PET-MAD choosing the steps (160 atoms): 7,681 s on 16 vCPUs (Intel Xeon).", "r²SCAN+rVV10 relaxation of a molecule in our DFT code, with the learned potential PET-MAD choosing the steps (2 atoms): 22 s on 8 vCPUs (Intel Xeon).", "r²SCAN+rVV10 single point of a molecule in our DFT code, with a search for lower electronic states (2 atoms): 30 s on 8 vCPUs (Intel Xeon).", "rev-vdW-DF2 single point of a molecule in our DFT code, with a search for lower electronic states (2 atoms): 13 s on 8 vCPUs (Intel Xeon).", "RPBE single point of a molecule in our DFT code, with a search for lower electronic states (2 atoms): 8 s on 8 vCPUs (Intel Xeon).", "HSE06-D3(BJ) single point of a molecule in our DFT code, with a search for lower electronic states (2 atoms): 13 s on 8 vCPUs (Intel Xeon).", "rev-vdW-DF2 single point in our DFT code, with a search for lower electronic states (160 atoms): 652 s on 16 vCPUs (Intel Xeon).", "RPBE single point in our DFT code, with a search for lower electronic states (160 atoms): 216 s on 16 vCPUs (AMD EPYC).", "HSE06-D3(BJ) single point in our DFT code, with a search for lower electronic states (160 atoms): 41 s on one H100.", "rev-vdW-DF2 single points on 3 structures in our DFT code, with a search for lower electronic states (160 atoms): 1,689 s on 16 vCPUs (Intel Xeon).", "RPBE single points on 3 structures in our DFT code, with a search for lower electronic states (160 atoms): 887 s on 16 vCPUs (Intel Xeon).", "HSE06-D3(BJ) single points on 3 structures in our DFT code, with a search for lower electronic states (160 atoms): 108 s on one H100.", "r²SCAN+rVV10 force constants by finite differences in our DFT code, 4 runs (158 to 160 atoms): 2,396 to 3,905 s each on 16 vCPUs (Intel Xeon, Intel Xeon 6975P-C).", "r²SCAN+rVV10 force constants by finite differences in our DFT code (2 atoms): 34 s on 8 vCPUs (Intel Xeon).", "single points of a molecule or a capped cluster in HSE06-D3(BJ), ωB97M-V, r²SCAN+rVV10, in a triple-zeta basis, in our DFT code, 5 runs (2 to 25 atoms): 7 to 102 s each on 8 vCPUs (AMD EPYC 9755, Intel Xeon)."]}